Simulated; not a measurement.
{"formula": "La2NbN3", "space_group": "C2/c", "property": "relaxed structure and formation energy", "method": {"name": "r²SCAN", "program": "dft", "known_error": "On compounds other than oxides and halides in our tests, it missed measured formation enthalpies by 0.06 eV per atom and volumes by 1.6% on average. Its competing phases and elements may have used any of our builds. Put on one zero, their energies agreed within 0.13 meV per atom in nine of ten, but about one magnetic run in fifty ended in another state."}, "notes": ["A learned potential took the relaxation's first steps, and DFT finished it. No distortion of lower symmetry was looked for, except any that an order of spins or orbitals brings, so the crystal may be unstable against one.", "The hull is built from a list of measured and predicted phases of these elements, in the same method. Most of those were relaxed by a learned potential and then loosely by DFT, which in a few left the potential's cell as it was.", "In our tests the cohesive energies of 22 transition metals missed by 0.4 eV per atom on average, and a compound carries its elements' errors in proportion.", "The states at the Fermi level are averaged over about 0.1 eV.", "A label such as La1 counts that element's sites, in the structure's order.", "The formation energy is relative to double hcp La, bcc Nb and N₂ molecules.", "Our list of phases has no other structure of this formula, so none was compared."], "values": {"formation_energy_eV_per_atom": -1.464, "energy_above_hull_meV_per_atom": 21, "cohesive_energy_eV_per_atom": 6.24, "band_gap_eV": 0.0, "states_at_fermi_level_per_eV_per_atom": 0.19, "unenhanced_sommerfeld_coefficient_mJ_per_K2_per_mol_of_atoms": 0.45, "density_g_per_cm3": 6.88, "volume_Å3_per_atom": 16.6, "magnetic_order": "none", "dimensions_of_bonding": 3, "is_polar": false, "nearest_neighbours_Å": {"Nb–N": 1.99, "La–N": 2.52}, "neighbours": {"La1": "7 N at 2.55 to 3.16 Å, 4 Nb at 3.30 to 3.62 Å and 8 La at 3.52 to 4.17 Å", "La2": "7 N at 2.52 to 2.98 Å, 4 Nb at 3.28 to 3.47 Å and 8 La at 3.60 to 4.23 Å", "Nb": "4 N (2 at 1.99, 1 at 2.00 and 1 at 2.17 Å), 1 Nb at 2.92 Å and 8 La at 3.28 to 3.62 Å", "N1": "2 Nb at 1.99 Å (178° apart) and 4 La (2 at 2.79 and 2 at 2.80 Å)", "N2": "2 Nb at 2.17 Å (85° apart) and 4 La (2 at 2.55 and 2 at 2.76 Å)", "N3 and N4": "1 Nb at 1.99 to 2.00 Å and 5 La at 2.52 to 3.16 Å"}, "lowest_mixture_of_other_formulas": [{"formula": "La3Nb2N6", "space_group": "I4/mmm", "share_of_atoms": 0.458, "formation_energy_eV_per_atom": -1.561, "structure_is_from": "the Materials Project"}, {"formula": "LaN", "space_group": "I4mm", "share_of_atoms": 0.417, "formation_energy_eV_per_atom": -1.531, "structure_is_from": "our own calculations"}, {"formula": "Nb2N", "space_group": "P-31m", "share_of_atoms": 0.125, "formation_energy_eV_per_atom": -1.052, "structure_is_from": "the Materials Project"}], "energy_above_that_mixture_meV_per_atom": 21}, "structure": {"cell": {"a": 5.606, "b": 11.32, "c": 12.595, "beta": 94.69}, "sites": [["La", "8f", 0.2173, 0.1988, 0.3592], ["La", "8f", 0.2306, 0.1133, 0.9225], ["Nb", "8f", 0.2063, 0.4968, 0.8289], ["N", "4e", 0, 0.0061, 0.25], ["N", "4e", 0, 0.3616, 0.25], ["N", "8f", 0.1964, 0.3312, 0.8841], ["N", "8f", 0.2371, 0.0998, 0.5435]], "relaxed_in": "r²SCAN", "before_relaxation": {"source": "a calculated one from the Alexandria database", "space_group": "C2/c", "cell": {"a": 5.637, "b": 11.345, "c": 12.63, "beta": 94.78}, "sites": [["La", "8f", 0.2168, 0.1994, 0.36], ["La", "8f", 0.2282, 0.1134, 0.9227], ["Nb", "8f", 0.2063, 0.4968, 0.8293], ["N", "4e", 0, 0.0076, 0.25], ["N", "4e", 0, 0.3602, 0.25], ["N", "8f", 0.1916, 0.3303, 0.8854], ["N", "8f", 0.2331, 0.1015, 0.5427]]}}, "notes_on_the_results": {"notes": ["Through its 7 N, La1 shares faces with 2 La, edges with 7 La and 3 Nb, and corners with 5 La and 3 Nb. Through its 7 N, La2 shares a face with 1 La, edges with 8 La and 4 Nb, and corners with 7 La and 1 Nb. Through its 4 N, Nb shares edges with 7 La, and corners with 4 La and 2 Nb (Nb–N–Nb 85 to 178°).", "The LaN in the mixture lies 12 meV per atom below a measured form, which is in space group Fm-3m (COD 1537959).", "No lower state came from starting with parallel spins."]}, "run_times": {"relaxation_and_ground_state": ["The learned potential PET-MAD, first guess at the structure, which DFT may not use (24 atoms): 15 s on 4 vCPUs (AMD EPYC).", "r²SCAN single point (24 atoms, 24 k-points, spin-polarised): 37 s on 4 vCPUs (AMD EPYC).", "r²SCAN single point, 4 runs (24 atoms): from 10 s (96 k-points, light settings) to 29 s (96 k-points, spin-polarised, light settings) on 16 vCPUs, summing to 87 s.", "r²SCAN relaxation (24 atoms, 120 k-points, 8 steps): 46 s on 16 vCPUs (Intel Xeon).", "r²SCAN single point with band energies (24 atoms, 147 k-points, bands at 187 k-points): 49 s on 16 vCPUs (AMD EPYC).", "Together these used 52 vCPU-minutes."]}}